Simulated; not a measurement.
{"formula": "LuRu", "space_group": "Pm-3m", "property": "plasma frequency and Fermi velocity", "method": {"name": "r²SCAN", "program": "The DFT code and BoltzTraP2 26.3.1", "known_error": "In our tests on 28 metals, its plasma frequencies missed the measured ones by 13% in the median and were mostly too high, most of all in the magnets Fe and FeSn, at 1.7 and 2.6 times the measured."}, "notes": ["BoltzTraP2 interpolated the bands from 204 irreducible k-points. The sums over the Fermi surface are at 300 K, without spin–orbit coupling. The plasma frequency is Drude's, unscreened. All electrons are taken to have one mean free path λ, which isn't calculated. Correlations that make electrons heavier are left out."], "values": {"plasma_frequency_eV": 7.4, "rms_fermi_velocity_1e5_m_per_s": 7.06, "resistivity_times_mean_free_path_1e-16_ohm_m2": 6.98}, "structure": {"cell": {"a": 3.312}, "sites": [["Lu", "1a", 0, 0, 0], ["Ru", "1b", 0.5, 0.5, 0.5]], "relaxed_in": "r²SCAN", "starting_structure": "a measured one from the Crystallography Open Database"}, "ground_state": {"method": "r²SCAN", "program": "dft", "energy_above_hull_meV_per_atom": 0, "magnetic_order": "none"}, "run_times": {"this_property": ["r²SCAN single point with band energies, 3 runs (2 atoms, 1,372 k-points): from 4 s (bands at 85 k-points) to 7 s (bands at 320 k-points) on 4 vCPUs (AMD EPYC), summing to 17 s.", "BoltzTraP2, band interpolation and Boltzmann transport, 2 runs (2 atoms, 3 bands): 9 s (85 irreducible k-points) and 9 s (204 irreducible k-points) on 4 vCPUs (Intel Xeon).", "Together these used 2.3 vCPU-minutes."]}}